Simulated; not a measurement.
{"property": "capture of carriers at a defect's level", "host": "Hf₀.₅Zr₀.₅O₂ in hafnia's polar orthorhombic form, with Hf and Zr in alternate (001) planes", "formula": "HfZrO4", "space_group": "Pc", "defect": "Ga on a site of Hf next to W on a site of Hf", "symbol": "Ga_Hf–W_Hf", "level": "(-1/-2)", "series": ["Capture at the levels of Ga_Hf–W_Hf in Hf₀.₅Zr₀.₅O₂ in hafnia's polar orthorhombic form, with Hf and Zr in alternate (001) planes", "Capture at the (-1/-2) level of Ga_Hf in Hf₀.₅Zr₀.₅O₂ in hafnia's polar orthorhombic form, with Hf and Zr in alternate (001) planes, alone and with a neighbouring defect", "Capture at the (-1/-2) level of W_Hf in Hf₀.₅Zr₀.₅O₂ in hafnia's polar orthorhombic form, with Hf and Zr in alternate (001) planes, alone and with a neighbouring defect"], "method": "Every value is calculated by DFT, and not measured, in our plane-wave PAW DFT code. Each is under its method's name: the screened hybrid HSE06; DD-r²SCAN, which is r²SCAN with a share of 1/ε∞ = 0.205 of unscreened exact exchange; the middle-range hybrid HISS; or plain r²SCAN, whose gap is too narrow. The cell has 144 sites, on r²SCAN's lattice, with one mean-value k-point and smooth cutoffs centred on 510 eV (HSE06 and HISS) and 540 eV (DD-r²SCAN and r²SCAN). Each charge's start came from a search of many sites, shapes and spins in r²SCAN and HSE06, on an earlier build. HSE06 relaxed those starts. To find two states that a downhill path joins, one charge's structure is then given the other charge and relaxed. Each method relaxed both states at those spins, and followed each along the line through the minima, with closed shells kept unpolarised. Lower electronic states were searched for at both minima's structures, and not at the other points. The points take a looser SCF tolerance than the default, which moved a test's energy by under 0.2 meV. Where the carrier leaves its orbital on the defect, the difference of the two curves is extended as a straight line. Levels have Kumagai and Oba's correction (Phys. Rev. B 89, 195205), and count from that method's own band edges. The ions beyond the cell are added, as a second vibration that a point charge displaces, to the relaxation energies, Huang–Rhys factors, light, barriers and cross-sections. Cross-sections follow Alkauskas, Yan and Van de Walle (Phys. Rev. B 90, 075202), on each method's anharmonic curves. All take HSE06's electron–phonon coupling with the bands within 26 meV of the edge, uncorrected for the cell's charge, and a point charge's Sommerfeld factor at HSE06's harmonic mean mass. That analysis is by our own code. There is no spin–orbit coupling, dispersion term, vibrational entropy or narrowing of the gap by vibrations.", "lab_check": {"result": "This kind missed most of the marks that were set before it was compared with measurements. Only its levels passed. The figures are HSE06's, mostly for Si, Ge and GaN, and no gate oxide or silicon nitride was checked.", "levels": "Passed in HSE06 and DD-r²SCAN, and missed in the other two. 55 of 57 were found, and missed by 0.13 eV on average (10% of the gap), and by up to 0.67. DD-r²SCAN's missed by 0.13, HISS's by 0.18 and r²SCAN's by 0.28. Differences within a host missed by 0.14 eV, which is 90% of their mean size, though those over 0.2 eV had the right sign in 93% of pairs. The only three in oxides (Ga₂O₃ and ZnO) were all about 0.4 eV too shallow (34 to 71% of their depth). HSE06's gaps of GaN and AlN are 8% too narrow, and the other hybrids' 5 to 16% too wide. Oxides' gaps may be further off.", "relaxation_energies": "Missed. 20 were too large by 0.17 eV on average (53% of the measured mean), as an offset and not a factor, and the other hybrids' were larger still. In GaN about 0.07 eV of that comes from how the measured ones are defined. Changes within a host were good to 28%, and those over 0.1 eV had the right sign in 96% of pairs. Ten phonon energies were 37% too low, largely as they leave out the ions beyond the cell.", "light": "Missed. All 16 energies were too low, by 0.45 eV on average (17%; DD-r²SCAN's missed by 12% and HISS's by 11%) and by up to 1.3 in ZnO, though changes over 0.2 eV within a host all had the right sign. Ten widths in GaN were within 11% on average, but their order was unreliable.", "cross_sections": "Missed badly. 30 of 44 got a value. The 16 that release under three times their relaxation energy were off by a median factor of 10, and by up to 10⁵. The other 14 were off by a median factor of about 6,000, and by up to 10¹⁰ or more, nearly all too low, as were all 7 at attractive centres.", "barriers": "Missed. The cross-sections' own had a value for only 11, which missed by 0.02 eV on average, or as much as their size. Of the 16 classical barriers on the curves, 8 were under 0.1 eV, and the rest were 0.12 to 2.3 eV. So a high barrier or a small cross-section here doesn't show that the real capture is slow."}, "known_error": "A random sample, of 69 levels of 25 defects, was repeated in HSE06 in a cell about twice as large, at one k-point. In gaps over 2 eV the levels moved by 0.3% of the gap on average, the relaxation energies by 1.5% of their mean and the barriers by 5% of theirs. In narrower gaps those were 1.3%, 7% and 27%, the last mostly in a few cases. Cross-sections typically moved under twofold, but at worst by over 10⁵ (in Ge). By the later, fuller set of those repeats, about one in nine distances between the minima, and one in seven Huang–Rhys factors, moved by 10% or more. Searching 26 crossings in all coordinates changed their barriers by about 20% of their mean, and lowered 5 by over 0.1 eV. In a small cell, VASP's HSE06 repeated 172 sums of the two relaxation energies to 0.3% of their mean in the wider gaps, and to 0.5% in the narrower. In one more it ended in another electronic state, and was 55% higher. A barrier that rests on an extended curve is rough. Searching 61 defects again, with three times the random moves, found a lower state at 7 of their 183 stable charges (4%).", "definitions": "Q is the mass-weighted distance along the straight line from the higher charge's minimum (x = 0) to the lower's (x = 1). A charge's relaxation energy is its energy at the other's structure above its own minimum. Its phonon energy is from the cell's curvature along Q about that minimum, and its Huang–Rhys factor counts the phonons in its relaxation. A barrier on the curves is the least classical energy at which the two states meet, with the carrier at its band's edge. Tunnelling or a crossing off the line can make a real activation energy far lower, and a repulsive centre's field adds to it. Marcus's is (released − λ)²/4λ, for the mean relaxation energy λ, where the two are within twofold. A capture is inverted if it releases more than the final charge's relaxation energy. Light's energies are vertical ones, between the level and that band's edge. They're given where they lie in the gap and both charges keep the carrier on the defect, and don't show that it glows. A width is at half height, for a Gaussian. It takes one vibration along the line for all those in the cell, and so is narrower than they would give wherever soft and stiff ones both take part. A cross-section is for direct capture by many phonons alone, into one final structure, and is the coefficient over √(3kT/m), with the density-of-states mass. It leaves out capture through excited or hydrogen-like states, other vibrations, Auger capture and light, so a real one can be far larger. The carrier is taken to be in its band, though many oxides trap holes by themselves. A host's atom between the sites, with an empty site beside it, has sometimes just swung aside by about 1 Å, with its bonds whole. A small v is a vacancy.", "notes_with_values_in_HSE06_unless_they_name_another_method": ["In this host HSE06 traps a hole with no defect, about 0.35 eV from its band's edge. So a defect binds one only by as much as its level is deeper than that.", "Some of these results are doubtful; see the notes after them."], "band_gap_eV": {"HSE06": 5.62, "DD-r²SCAN": 6.33, "HISS": 6.49, "r²SCAN": 4.47}, "level_above_valence_band_eV": {"HSE06": 4.82, "DD-r²SCAN": 5.16, "HISS": 5.46, "r²SCAN": 4.1}, "distance_between_the_minima_u½Å": {"HSE06": 5.02, "DD-r²SCAN": 4.92, "HISS": 4.73, "r²SCAN": 5.13}, "longest_move_of_an_atom_Å": {"HSE06": 0.36, "DD-r²SCAN": 0.36, "HISS": 0.35, "r²SCAN": 0.37}, "part_of_each_relaxation_energy_from_ions_beyond_the_cell_eV": 0.29, "states": [{"charge": -1, "net_spin_μB": 2, "structure_in_HSE06": "One Ga lies on a 7-fold site of Hf, with 6 O at 1.93 to 2.26 Å. One W lies on a 7-fold site of Hf, with 7 O at 1.99 to 2.30 Å. Those two atoms are 3.65 Å apart.", "relaxation_energy_eV": {"HSE06": 1.25, "DD-r²SCAN": 1.3, "HISS": 1.33, "r²SCAN": 1.2}, "phonon_energy_meV": {"HSE06": 24, "DD-r²SCAN": 24, "HISS": 25, "r²SCAN": 24}, "Huang_Rhys_factor": {"HSE06": 44.0, "DD-r²SCAN": 45.0, "HISS": 45.0, "r²SCAN": 42.0}}, {"charge": -2, "net_spin_μB": 3, "structure_in_HSE06": "One Ga lies on a 7-fold site of Hf, with 6 O at 1.94 to 2.26 Å. One W lies 0.32 Å from a 7-fold site of Hf, with 6 O at 2.05 to 2.17 Å. Those two atoms are 3.60 Å apart.", "relaxation_is_a_rough_one_from_an_extended_curve_in": "HSE06, DD-r²SCAN, HISS and r²SCAN", "relaxation_energy_eV": {"HSE06": 1.38, "DD-r²SCAN": 1.48, "HISS": 1.6, "r²SCAN": 1.18}, "phonon_energy_meV": {"HSE06": 20, "DD-r²SCAN": 21, "HISS": 22, "r²SCAN": 18}, "Huang_Rhys_factor": {"HSE06": 58.0, "DD-r²SCAN": 60.0, "HISS": 62.0, "r²SCAN": 52.0}}], "electron_capture": {"reaction": "Ga_Hf–W_Hf(-1) + e⁻ → Ga_Hf–W_Hf(-2)", "centre": "repulsive", "energy_released_eV": {"HSE06": 0.8, "DD-r²SCAN": 1.17, "HISS": 1.04, "r²SCAN": 0.36}, "barrier_rests_on_an_extended_curve_in": "HSE06, DD-r²SCAN, HISS and r²SCAN", "barrier_on_the_curves_eV": {"HSE06": 0.08, "DD-r²SCAN": 0.02, "HISS": 0.06}, "Marcus's_barrier_eV": {"HSE06": 0.05, "DD-r²SCAN": 0.01, "HISS": 0.03, "r²SCAN": 0.14}, "absorbed_light_that_frees_the_carrier_eV": {"HSE06": 2.04, "DD-r²SCAN": 2.47, "HISS": 2.36, "r²SCAN": 1.56}, "direct_multiphonon_cross_section_at_300_K_cm²": {"HSE06": 1.1e-18, "DD-r²SCAN": 8.6e-18, "HISS": 1.9e-18, "r²SCAN": 2.8e-20}, "its_range_among_the_hybrids_in_decades": 0.9, "in_HSE06": {"coupling_eV_per_u½Å": 0.0044, "coupling_taken_at": "Ga_Hf–W_Hf(-2)", "Sommerfeld_factor_at_300_K": 0.015, "coefficient_at_300_K_cm³_per_s": 9.3e-12, "cross_section_cm²": {"150 K": 9.3e-20, "450 K": 3.2e-18}, "its_activation_energy_near_300_K_eV": 0.08}}, "hole_capture": {"reaction": "Ga_Hf–W_Hf(-2) + h⁺ → Ga_Hf–W_Hf(-1)", "centre": "attractive", "energy_released_eV": {"HSE06": 4.82, "DD-r²SCAN": 5.16, "HISS": 5.46, "r²SCAN": 4.1}, "barrier_rests_on_an_extended_curve_in": "HSE06, DD-r²SCAN, HISS and r²SCAN", "barrier_on_the_curves_eV": {"HSE06": "over 2.5", "DD-r²SCAN": "over 2.5", "HISS": "over 2.5", "r²SCAN": "over 2.5"}, "Marcus's_barrier_eV": {"HSE06": 2.34, "DD-r²SCAN": "over 2.5", "HISS": "over 2.5", "r²SCAN": 1.79}, "emitted_light_eV": {"HSE06": 3.57, "DD-r²SCAN": 3.86, "HISS": 4.13, "r²SCAN": 2.9}, "its_width_at_0_K_eV": {"HSE06": 0.43, "DD-r²SCAN": 0.44, "HISS": 0.45, "r²SCAN": 0.42}, "doubts_on_the_cross_section": "In HSE06 the capture releases over three times its relaxation energy, where one vibration gives far too little, and other routes usually take over. An attractive centre often captures much faster through its hydrogen-like states.", "direct_multiphonon_cross_section_at_300_K_cm²": {"HSE06": "under 1e-24", "DD-r²SCAN": "under 1e-24", "HISS": "under 1e-24", "r²SCAN": "under 1e-24"}, "in_HSE06": {"coupling_eV_per_u½Å": 0.021, "coupling_taken_at": "Ga_Hf–W_Hf(-2)", "Sommerfeld_factor_at_300_K": 18.0}}, "agreement_between_methods": {"the_level_lies": {"in the gap's upper half": "HSE06, DD-r²SCAN, HISS and r²SCAN"}, "the_lower_barrier_on_the_curves_is": {"the electron's": "HSE06, DD-r²SCAN, HISS and r²SCAN"}, "the_electron's_capture_is": {"not inverted": "HSE06, DD-r²SCAN, HISS and r²SCAN"}, "the_hole's_capture_is": {"inverted": "HSE06, DD-r²SCAN, HISS and r²SCAN"}, "range_of_λ_among_the_hybrids_as_percent_of_its_mean": 11}, "atoms_in_HSE06": {"orbital_that_takes_the_carrier": "By Löwdin's projections at x = 0.5 and one k-point, which can make like atoms differ, it has 64% on W1 (mostly d) and 5% on Zr2 (mostly d), and 3% on the half of the atoms that is furthest from the defect.", "bonds_and_near_distances_that_change_most_Å_from_-1_to_-2": ["O12–W1 2.305 → 2.938", "O12–Zr1 2.271 → 2.148", "Hf1–O12 2.097 → 2.003", "Zr3–O12 2.091 → 1.999", "O9–W1 2.088 → 2.171", "O5–W1 2.055 → 2.132"], "columns": "atom | place at x = 0, in Å from the defect's middle | move to x = 1, in Å | moments at x = 0 and 1, in μB | Bader charges likewise", "nearest_atoms": ["Ga1 | 1.35 -1.23 0.04 | 0.02 -0.01 0.01 | 0.01 0.01 | 2.03 2.03", "W1 | -1.35 1.23 -0.04 | 0.21 0.12 0.17 | 1.52 2.21 | 2.51 2.08", "O1 | 0.36 -2.67 -0.78 | 0.00 0.00 0.00 | 0.00 0.00 | -1.36 -1.37", "O2 | 1.79 -2.11 1.75 | 0.01 -0.02 0.00 | 0.00 0.00 | -1.35 -1.35", "O3 | -0.51 0.09 -1.44 | -0.12 0.10 -0.05 | 0.06 0.06 | -1.29 -1.31", "O4 | -0.84 2.23 1.66 | -0.05 -0.03 0.36 | 0.03 0.08 | -1.33 -1.35", "O5 | -2.29 2.90 -0.77 | 0.04 0.02 -0.01 | 0.06 0.06 | -1.34 -1.36", "O6 | 2.98 -2.16 -0.80 | 0.01 0.00 0.01 | 0.00 0.00 | -1.36 -1.36", "O7 | -0.09 -0.15 1.06 | 0.05 -0.03 0.04 | 0.03 0.06 | -1.33 -1.34", "O8 | 2.19 0.16 -1.26 | -0.03 -0.01 0.00 | 0.00 0.00 | -1.37 -1.38", "O9 | -2.75 0.29 1.19 | 0.02 -0.02 -0.06 | 0.05 0.05 | -1.35 -1.37", "O10 | 0.30 2.32 -0.80 | 0.08 0.05 -0.04 | 0.04 0.07 | -1.34 -1.35", "O11 | 2.54 0.26 1.25 | 0.02 -0.01 0.00 | 0.00 0.00 | -1.36 -1.37", "O12 | -3.02 0.27 -1.31 | -0.21 -0.22 -0.17 | 0.02 0.02 | -1.35 -1.32", "Zr1 | -1.71 -1.08 -2.58 | -0.04 0.02 0.01 | 0.02 0.03 | 2.73 2.73", "Hf1 | -4.02 -1.08 -0.06 | -0.03 -0.02 0.00 | 0.01 0.01 | 2.77 2.77", "Zr2 | -1.70 3.92 2.48 | -0.03 0.03 0.04 | 0.01 0.05 | 2.74 2.71", "Zr3 | -4.34 1.27 -2.58 | -0.03 -0.02 -0.02 | 0.01 0.01 | 2.73 2.72"]}, "curves_in_HSE06": {"columns": "x | Q in u½Å | the cell's energy in eV above its own minimum, of Ga_Hf–W_Hf(-1) | of Ga_Hf–W_Hf(-2). Brackets mark a point that the curve leaves out, as one charge's electrons are changing their state there or before it, and a dash one that wasn't obtained.", "points": ["-0.88 | -4.42 | 2.672 | (3.586)", "-0.71 | -3.54 | 1.462 | (2.384)", "-0.51 | -2.57 | 0.649 | (1.581)", "-0.33 | -1.64 | 0.226 | (1.165)", "0.00 | 0.00 | 0.000 | (0.930)", "0.25 | 1.25 | 0.089 | 0.645", "0.50 | 2.51 | 0.309 | 0.301", "0.75 | 3.76 | 0.610 | 0.077", "1.00 | 5.02 | 0.961 | 0.000", "1.34 | 6.71 | 1.573 | 0.144", "1.69 | 8.48 | (2.486) | 0.604", "2.05 | 10.27 | (3.727) | 1.403", "2.42 | 12.15 | – | 2.601"]}, "host_crystal": {"primitive_cell_Å": ["0.0000 5.0511 0.0000", "-0.0077 0.0000 5.0781", "5.2654 0.0000 -0.0080"], "supercell_matrix": [[-2, 1, -1], [1, -2, -1], [-1, -2, 1]], "nearest_image_Å": 12.5, "means_over_directions_in_r²SCAN": {"optical_permittivity": 4.88, "static_permittivity": 23.6, "mean_longitudinal_optical_phonon_meV": 83}, "masses_of_one_band_and_valley_in_HSE06": {"electron": {"density_of_states": 1.8, "harmonic_mean": 1.8}, "hole": {"density_of_states": 2.5, "harmonic_mean": 1.7}}}, "notes_on_the_results": {"notes_with_values_in_HSE06_unless_they_name_another_method": ["This Ga_Hf–W_Hf(-2) lies 0.03 eV above the lowest that was found at that charge. The level between the two charges' lowest states is at 4.79 eV from the valence band's edge.", "When the lowest Ga_Hf–W_Hf(-2) was given a hole, it relaxed to a state 0.06 eV above the lowest Ga_Hf–W_Hf(-1)."]}, "run_times": ["HSE06 relaxation and search for lower electronic states in our DFT code, 4 runs (144 atoms): 34 to 53 s each on one H100.", "HSE06 in our DFT code: both charges' relaxations, the points of both curves, and the searches for lower electronic states (144 atoms): 300 s on one H100.", "HSE06 relaxation of the perfect supercell, and band edges in the primitive cell, in our DFT code (144 atoms): 24 s on one H200.", "HSE06 electron–phonon couplings with the band edges in our DFT code (144 atoms): 100 s on one H100.", "DD-r²SCAN in our DFT code: both charges' relaxations, the points of both curves, and the searches for lower electronic states (144 atoms): 346 s on one H100.", "DD-r²SCAN relaxation of the perfect supercell, and band edges in the primitive cell, in our DFT code (144 atoms): 24 s on one H200.", "HISS in our DFT code: both charges' relaxations, the points of both curves, and the searches for lower electronic states (144 atoms): 563 s on one H100.", "HISS relaxation of the perfect supercell, and band edges in the primitive cell, in our DFT code (144 atoms): 34 s on one H200.", "r²SCAN in our DFT code: both charges' relaxations, the points of both curves, and the searches for lower electronic states (144 atoms): 2,687 s on 32 vCPUs (Intel Xeon Platinum 8259CL).", "r²SCAN relaxation of the perfect supercell, and band edges in the primitive cell, in our DFT code (144 atoms): 17 s on 32 vCPUs (AMD EPYC)."]}